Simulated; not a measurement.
{"material": "amorphous Zn₇₈Ga₁₂W₁₀ oxide", "nominal_atomic_percent": {"Ga": 5.31, "O": 55.75, "W": 4.42, "Zn": 34.51}, "how_its_cells_were_made": "The learned potential PET-MAD-S 1.6 cooled 6 melts of about 99 atoms (starting temperature 2400 to 2600 K) at 53 to 56 K/ps, with its pressure corrected to DFT's, to 45% of their starting temperature, and then to 300 K in a few ps. VASP, in r²SCAN+rVV10 without spin, then relaxed each glass's atoms and volume at 0 K. Springs kept the hot anions from pairing. So fast a quench leaves more disorder than a real glass has, and the composition may really crystallise or unmix.", "cells": 6, "density": {"method": "The volume that VASP's r²SCAN+rVV10 gave after the learned potential's quench.", "known_error": "It was 4% from the measured density (root mean square) in 45 oxide glasses and dense films.", "g_per_cm3": 5.86}, "thermal_conductivity": {"method": "Calculated by the harmonic theory of Allen and Feldman, in r²SCAN+rVV10 without spin, by our plane-wave PAW DFT code. That relaxed each cell's atoms again at its volume, to 0.003 eV/Å, and found its force constants by perturbation theory, at 500 eV and Γ. They were interpolated to 4×4×4 wavevectors, with the long-ranged forces of the Born charges. A mode's diffusivity sums its couplings to the others by the heat flux, and we gave that sum's delta function a Gaussian's standard deviation of 0.92 to 0.96 meV, which is four spacings of the lower half of the modes. The modes have Bose–Einstein statistics, and the structure is frozen at every temperature. Anharmonicity, the long free paths of sound waves, any electrons' heat and a film's interfaces are left out.", "known_error": "It usually reads low, and it failed its check on films. For about 55 bulk oxide glasses at room temperature, it gave a median 0.8 of the measured value, and 0.65 to 1.1 for eight in ten. About a quarter of those were measured as diffusivities, which we multiplied by our own heat capacities. For 19 oxide and nitride films the median was 0.8 too, but that range was 0.5 to 1.6, and it predicted the changes between one laboratory's films no better than assuming none. In–Zn and In–Ga–Zn oxides read 0.45 to 0.75, and no oxide of Hf or Zr could be checked. Other temperatures are nearly unchecked, and the cold values can be much lower still, as Si₃N₄'s was at 100 K.", "numerical_tests": "In tests on three to fourteen oxide cells each, other k-points, a higher cutoff or HSE06 moved the value at 300 K by under 2%. Twice the atoms moved Al₂O₃'s by 2%, and SiO₂'s by −1 ± 8%. VASP's force constants, with our own sum, agreed within 3% in two cells.", "at_300_k_w_per_m_k": 0.721, "its_standard_error_over_the_cells": 0.003, "by_cell_at_300_k_w_per_m_k": {"1": 0.729, "2": 0.706, "3": 0.721, "4": 0.72, "5": 0.726, "6": 0.726}, "thermal_diffusivity_at_300_k_mm2_per_s": 0.272, "by_temperature_w_per_m_k": {"100 K": 0.437, "150 K": 0.555, "200 K": 0.632, "250 K": 0.685, "300 K": 0.721, "400 K": 0.765, "500 K": 0.79, "600 K": 0.804}}, "minimum_thermal_conductivity": {"method": "Cahill and Pohl's formula, for comparison, with the speeds of sound from Voigt's averages of VASP's r²SCAN+rVV10 elastic constants. For those a learned potential proposed how the ions follow a strain.", "known_error": "For about 75 oxides and nitrides, the value at 300 K was a median 1.0 times the measured one, and 0.7 to 1.6 for eight in ten. Such cells' Young's moduli average about a fifth under the measured ones, so the speeds are probably a tenth low.", "longitudinal_and_transverse_speeds_km_per_s": [4.73, 2.32], "at_300_k_w_per_m_k": 0.89, "at_high_temperature_w_per_m_k": 0.98}, "thermodynamics": {"method": "Our harmonic sums over the same r²SCAN+rVV10 modes of our DFT code, at constant volume.", "known_error": "They weren't checked against measurements. They leave out anharmonicity, expansion, the glass transition and the configurational entropy.", "heat_capacity_j_per_g_k": {"100 K": 0.218, "150 K": 0.305, "200 K": 0.37, "250 K": 0.418, "300 K": 0.452, "400 K": 0.496, "500 K": 0.521, "600 K": 0.537}, "vibrational_entropy_at_300_k_j_per_k_and_mole_of_atoms": 23.0, "zero_point_energy_mev_per_atom": 61.9}, "vibrations": {"method": "Our sums over the same harmonic r²SCAN+rVV10 modes and Allen–Feldman diffusivities of our DFT code, with the cells pooled. A participation ratio is 1 where all atoms share a mode's energy equally.", "known_error": "They weren't checked against measurements. In four cells of various glasses, VASP's wavenumbers agreed within about 5 cm⁻¹ (root mean square). So small a cell describes the lowest band poorly, and overstates a localised mode's participation ratio.", "columns": ["per cent of the modes", "their mean diffusivity in mm²/s", "per cent of the conductivity at 300 K", "their mean participation ratio at Γ", "per cent of the infrared intensity at Γ, by the Born charges of every cell"], "by_wavenumber_per_cm": {"0 to 50": [2.4, 0.666, 7.6, 0.21, 0.3], "50 to 100": [11.0, 0.388, 19.8, 0.31, 1.3], "100 to 150": [13.4, 0.351, 21.4, 0.35, 2.5], "150 to 200": [9.9, 0.316, 13.9, 0.39, 3.8], "200 to 250": [8.3, 0.267, 9.4, 0.39, 4.5], "250 to 300": [7.1, 0.183, 5.3, 0.34, 5.0], "300 to 350": [6.1, 0.162, 3.8, 0.28, 10.1], "350 to 400": [5.9, 0.179, 3.8, 0.23, 10.9], "400 to 450": [5.5, 0.191, 3.5, 0.22, 12.1], "450 to 500": [5.7, 0.175, 3.1, 0.19, 10.3], "500 to 550": [5.5, 0.175, 2.7, 0.19, 8.5], "550 to 600": [5.1, 0.155, 2.1, 0.16, 6.3], "600 to 650": [4.2, 0.171, 1.7, 0.13, 6.1], "650 to 700": [3.3, 0.133, 0.9, 0.1, 5.5], "700 to 750": [2.2, 0.126, 0.5, 0.09, 3.4], "750 to 800": [1.7, 0.125, 0.4, 0.06, 3.6], "800 to 850": [1.0, 0.084, 0.1, 0.05, 2.4], "850 to 900": [0.8, 0.072, 0.1, 0.04, 2.1], "900 to 950": [0.9, 0.011, 0.0, 0.03, 1.1], "950 to 1000": [0.1, 0.003, 0.0, 0.02, 0.1]}}, "dielectric_response": {"method": "Perturbation theory in r²SCAN+rVV10 by our DFT code, on a shifted 2×2×2 mesh, with the ions' part from the harmonic modes at Γ. One soft mode can dominate that part in a cell, so these are medians over every cell.", "known_error": "These weren't themselves checked against measurements. In 356 oxide cells both constants were a median 2% above those of a method in VASP, whose static constant erred by about 25% against measured oxides. That one was 1.6 to 1.8 times too high for five of nine films with much La or Zr, and only 0.4 to 0.6 of the four highest measured constants, those of Nb₂O₅, SrTa₂O₆, LaLuO₃ and a bismuth borate.", "electronic_dielectric_constant": 4.09, "static_dielectric_constant": 15.7, "mean_born_charges_e": {"Ga": 2.89, "O": -2.06, "W": 5.65, "Zn": 2.16}}, "run_times": ["r²SCAN+rVV10 relaxation, perturbation theory with a field and Allen–Feldman sums in our DFT code, 6 runs (98 to 101 atoms): 530 to 737 s each on 16 vCPUs (AMD EPYC)."]}